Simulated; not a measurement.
{"formula": "C8H16", "space_group": "P2_1/c", "property": "effective masses", "method": {"name": "r²SCAN+rVV10 without spin–orbit coupling or phonons, as the bare bands' conductivity masses, averaged over each edge's carriers at 300 K", "program": "The DFT code and BoltzTraP2 26.3.1", "known_error": "We have no test on crystals of molecules, whose masses depend strongly on the functional, and whose real carriers often hop as small polarons."}, "notes": ["A carrier's mass is the harmonic mean over directions.", "The distance to the next band is the least at one k-point, among the states within 0.1 eV of the edge.", "Coordinates of k are in the reciprocal axes of the conventional cell.", "The remaining notes are on the crystal's structure and ground state.", "In a crystal of molecules, the gap in r²SCAN+rVV10 was typically 35 to 45% narrower than by G₀W₀ in our tests."], "values": {"electron_mass_mₑ": 1.4, "electron_masses_by_direction_mₑ": {"normal to the ab plane": 1.0, "along b": 1.5, "along a": 2.0}, "electron_density_of_states_mass_mₑ": 3.4, "effective_density_of_conduction_states_at_300_K_per_cm3": 1.6e+20, "conduction_bottom_at": "near k = (0, 0.39, 0.02)", "distance_to_the_next_conduction_band_eV": 0.0, "hole_mass_mₑ": 2.5, "hole_masses_by_direction_mₑ": {"at 4° from [10−1]": 1.8, "at 28° from the normal to the bc plane": 2.7, "along b": 3.6}, "hole_density_of_states_mass_mₑ": 3.2, "effective_density_of_valence_states_at_300_K_per_cm3": 1.4e+20, "valence_top_at": "zone-boundary point k = (0.5, 0, 0)", "distance_to_the_next_valence_band_eV": 0.0}, "structure": {"cell": {"a": 5.906, "b": 5.316, "c": 11.47, "beta": 103.34}, "sites": [["C", "4e", 0.042, 0.0422, 0.1293], ["C", "4e", 0.1332, 0.1537, 0.933], ["C", "4e", 0.2367, 0.0867, 0.064], ["C", "4e", 0.4042, 0.2112, 0.6264], ["H", "4e", 0.0485, 0.7215, 0.3666], ["H", "4e", 0.047, 0.1623, 0.4299], ["H", "4e", 0.1166, 0.5129, 0.7222], ["H", "4e", 0.2721, 0.1764, 0.885], ["H", "4e", 0.3114, 0.0335, 0.6285], ["H", "4e", 0.3331, 0.5907, 0.5656], ["H", "4e", 0.4843, 0.2369, 0.2189], ["H", "4e", 0.4566, 0.6766, 0.9201]], "relaxed_in": "r²SCAN+rVV10", "starting_structure": "a measured one from the Crystallography Open Database"}, "ground_state": {"method": "r²SCAN+rVV10", "program": "dft", "energy_above_hull_meV_per_atom": 31, "magnetic_order": "none"}, "notes_on_the_results": {"notes": ["The remaining notes are on the crystal's structure and ground state.", "Its volume ends 8% smaller than in the measured structure from which it began. The calculation leaves out thermal and zero-point expansion."]}, "run_times": {"this_property": ["r²SCAN+rVV10 single point with band energies, 7 runs (48 atoms, 32 k-points): from 6 s (bands at 1 k-point) to 19 s (bands at 320 k-points) on 16 vCPUs (AMD EPYC), summing to 1.7 min.", "BoltzTraP2, band interpolation and Boltzmann transport (48 atoms, 6 bands, 817 irreducible k-points): 26 s on 4 vCPUs (AMD EPYC).", "Together these used 29 vCPU-minutes."]}}